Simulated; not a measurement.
{"compound": "Cu(C14H28N3OS)2", "formula": "C28H56CuN6O2S2", "g_per_mol": 636.5, "ligands_with_charges_guessed_from_their_bond_lengths": {"C14H28N3OS": "CC(C)N(C(=O)N=C([S-])N(C(C)C)C(C)C)C(C)C, bound by 1 O and 1 S"}, "crystal": "The start is a measured structure (at 100 K, Ramasamy et al., 2010, doi:10.1039/b923179j; COD 7024950). As it's used here, it's in P-1 and is made of molecules, with 1 C28H56CuN6O2S2 in a primitive cell.", "method": "Plane-wave PAW DFT in VASP 6.6.1, at 520 eV, without spin–orbit coupling. rev-vdW-DF2 relaxed the crystal, with its cell and in its starting symmetry unless a mode at Γ proved clearly unstable, and the free molecule. r²SCAN-D4, r²SCAN+rVV10 and, in all but the dearest crystals, PBE0-D4 are single points on those structures. The compound is taken to stay this crystal and to evaporate whole: melting, other crystal forms, the loss of a ligand and decomposition weren't calculated, so a value doesn't show that it can be sublimed. Each molecule is in a cube that keeps it over 9 Å from its images, with a dipole correction. The crystal's k-mesh is 2×2×2 for its energies, in a primitive cell of 7.9×11.2×11.1 Å. PBE0's exact exchange is cut off at 7 Å in both phases. No larger or smaller molecule was tried in the vapour. Every method shares rev-vdW-DF2's harmonic vibrations. The crystal has no thermal expansion or disorder, which overstates the entropy of sublimation and the pressure. The gas is ideal, with one conformer and any mirror image. Above its melting point the real pressure is the liquid's, which is lower. The vibrations come from finite differences, of 0.007 Å in the gas and 0.015 Å in the crystal, in a cell of 190 atoms at one k-point, with Phonopy and no dipole–dipole correction. Imaginary modes count as real, and none as under 8 cm⁻¹. By our own approximation, each group that can turn has a weak further spring, so that its entropy tends to a free rotor's and doesn't grow without limit.", "known_errors": ["In a check against measurements, rev-vdW-DF2 met our marks for enthalpies and temperatures, but missed our mark for changes between like compounds. They're mostly halides, carbonyls, cyclopentadienyls and β-diketonates, with no amide or alkoxide. Some vibrations, single points and gases' shapes were redone after its first scores.", "On 69 measured crystals the enthalpy's mean error was 13% in rev-vdW-DF2, 13% in r²SCAN-D4, 19% in r²SCAN+rVV10 and 11% in PBE0-D4, with biases of +8%, +3%, +17% and +3%. Part of that is the measurements', as two of one compound differ by 13% on average, in the 39 that have several. In rev-vdW-DF2 the change between 92 like pairs was off by 14 kJ/mol (81% of its mean size), with the right sign in 40 of the 53 changes of 10 kJ/mol or more.", "On 29, the kelvins at which a measured pressure is reached were off by 8%, 12%, 8% and 12%, in that order of methods, and the pressures by a mean 1.0, 1.6, 1.0 and 1.7 powers of ten. For the 16 metal-organics, hypothetical packings included, log10 of the calculated pressure over the measured one averaged +1.2, +1.9, +0.1 and +2.4, and 9 M(acac)3's entropies of sublimation were 12 to 20% too high, which r²SCAN+rVV10's high enthalpies offset.", "Hypothetical packings were off by 24% in 25 enthalpies and 15% in 6 temperatures, in rev-vdW-DF2. The worst temperature, ZrBr4's, was off by -44%.", "A second DFT program, our DFT code, repeated 44 early crystals' static energies on the same structures. It differed by a mean 1.5% in r²SCAN+rVV10, but was always lower in rev-vdW-DF2: by 4 to 7% for compounds with carbon, and by up to 18% for halides.", "In small crystals, 680 eV (six tested) or finer grids (five) moved the static energies by 0.6% at most. Another 3 Å on the least vacuum and the mesh's least repeat (eleven) moved them by up to 0.3%, or 2% in SbI3. A larger cell for the vibrations moved six crystals' entropies by up to 1.6%, and their lowest optical modes by up to 7%, but in 39 whose first cell had forces of over 0.04 eV/Å it moved the entropy by up to 6%, and in 17 of those a low mode by 10 to 58%. ", "For a random 30 early molecules of over 35 atoms, a longer search of the gas's shapes, from another seed, gained at most 0.6 kJ/mol (0.3% of the static energy). "], "spin": {"net_unpaired_electrons": "1", "about": "The lowest that was found in r²SCAN, for the molecule in its starting shape. It's held in both phases, with the crystal's molecules parallel.", "others_in_kJ_per_mol_above_it": {"3": 353}}, "sublimation": [{"change": "Cu(C14H28N3OS)2, crystal → Cu(C14H28N3OS)2, gas", "static_energy_kJ_per_mol": {"rev-vdW-DF2": 209.0, "r²SCAN-D4": 186.0, "r²SCAN+rVV10": 216.7, "PBE0-D4": 174.3, "range": "42.4 kJ/mol, 22% of their mean size"}, "enthalpy_at_298_K_kJ_per_mol": {"rev-vdW-DF2": 206.6, "r²SCAN-D4": 183.6, "r²SCAN+rVV10": 214.3, "PBE0-D4": 171.9, "range": "42.4 kJ/mol, 22% of their mean size"}, "entropy_at_298_K_and_1_bar_J_per_mol_K": 320, "zero_point_change_kJ_per_mol": -3.6}], "vapour_pressure_over_the_crystal": {"°C": [25, 225, 275, 325], "log10_Pa": {"rev-vdW-DF2": [0.0], "r²SCAN-D4": [-10.4, 2.4, 4.1, 5.5], "r²SCAN+rVV10": [-15.8, -0.8, 1.2, 2.8], "PBE0-D4": [-8.4, 3.6, 5.2, 6.5]}, "K_at_which_it_is_133_Pa_(1_Torr)": {"rev-vdW-DF2": 555, "r²SCAN-D4": 492, "r²SCAN+rVV10": 576, "PBE0-D4": 460, "range": "116 K, 22% of their mean size"}}, "parts_of_the_first_static_energy_kJ_per_mol": {"parting_the_rigid_molecules_in_rev-vdW-DF2": 214.2, "their_relaxing_in_the_gas_in_rev-vdW-DF2": -5.2, "the_D4_term_of_r²SCAN-D4": 124.4, "the_D4_term_of_PBE0-D4": 197.4}, "in_rev-vdW-DF2": {"mean_bonds_Å": {"measured": {"Cu–O": 1.902, "Cu–S": 2.272}, "relaxed_crystal": {"Cu–O": 1.932, "Cu–S": 2.29}, "gas": {"Cu–O": 1.941, "Cu–S": 2.271}}, "crystal": {"density_g_per_cm3": 1.245, "short_contacts_between_molecules_Å": {"H···H": 2.27, "S···H": 2.98, "C···H": 2.88, "Cu···C": 3.27}, "lowest_optical_modes_at_Γ_cm-1": "30 36 43 45 47 52 55 57 60 62 63 69", "space_group": "P-1", "hall_symbol": "-P 1", "cell_Å_and_degrees": [7.896, 11.122, 11.163, 65.878, 78.804, 72.145], "fractional_sites": "Cu 0.5000 0.0000 0.5000; S 0.5002 0.1795 0.5511; O 0.6179 0.8652 0.6542; N 0.7262 0.9893 0.7357; N 0.6447 0.7898 0.8721; N 0.8041 0.1913 0.6156; C 0.6589 0.8867 0.7490; C 0.6906 0.1118 0.6405; C 0.3862 0.7093 0.8607; C 0.7039 0.5766 0.8263; C 0.5542 0.7991 0.0953; C 0.8702 0.6798 0.0367; C 0.7707 0.4327 0.5805; C 0.8990 0.3450 0.3950; C 0.9614 0.1106 0.8218; C 0.0964 0.0132 0.6445; C 0.5800 0.6702 0.8940; C 0.7046 0.7955 0.9865; C 0.7703 0.3331 0.5185; C 0.9784 0.1364 0.6748; H 0.2990 0.7792 0.9075; H 0.3367 0.6170 0.8972; H 0.3766 0.7578 0.7537; H 0.6957 0.6244 0.7193; H 0.6643 0.4800 0.8625; H 0.8433 0.5525 0.8479; H 0.4361 0.8822 0.0567; H 0.5985 0.8158 0.1738; H 0.5131 0.7026 0.1418; H 0.8420 0.5790 0.0725; H 0.9164 0.6879 0.1195; H 0.9799 0.6841 0.9583; H 0.6731 0.4234 0.6669; H 0.7323 0.5381 0.5088; H 0.9027 0.4171 0.6117; H 0.8681 0.4512 0.3238; H 0.8853 0.2788 0.3481; H 0.0396 0.3170 0.4163; H 0.8757 0.2001 0.8423; H 0.9062 0.0226 0.8808; H 0.0954 0.0889 0.8531; H 0.2313 0.9920 0.6736; H 0.1068 0.0344 0.5383; H 0.0452 0.9224 0.6989; H 0.5828 0.6128 0.0011; H 0.7420 0.8928 0.9479; H 0.6347 0.3570 0.4896; H 0.0469 0.2189 0.6238"}, "gas": {"Cu(C14H28N3OS)2": {"search": "The learned potential OrbMol-v2 relaxed 40 shaken starts, with any groups turned, and no other isomer tried. DFT relaxed the shape that it has in the crystal's start, and the potential's lowest. They ended within 0.3 kJ/mol. A first, less converged calculation of its vibrations gave an imaginary mode, so it was pushed along that and it was relaxed again, which gained under 0.3 kJ/mol, if anything.", "ligand_atoms_at_bonding_distance": "Cu has 2 O and 2 S", "dipole_D": 0.0, "symmetry_within_0.3_Å": {"symmetry_number": 1}, "lowest_modes_cm-1": "3 8 19 22 28 28 31 32 35 43 46 54", "structure_Å": "Cu 0.000 0.000 0.000; S 0.324 -1.051 -1.986; S -0.324 1.051 1.986; O 1.459 1.253 -0.264; O -1.459 -1.253 0.264; N 2.505 0.572 -2.255; N -2.505 -0.572 2.255; N 2.385 2.798 -1.631; N -2.385 -2.798 1.631; N 2.739 -1.572 -3.036; N -2.739 1.572 3.036; C 2.065 1.493 -1.377; C -2.065 -1.493 1.377; C 1.965 -0.628 -2.423; C -1.965 0.628 2.423; C 0.614 4.111 -0.430; C 2.863 3.659 0.679; C 2.253 4.201 -3.678; C 4.503 3.639 -2.623; C -0.614 -4.111 0.430; C -2.863 -3.659 -0.679; C -2.253 -4.201 3.678; C -4.503 -3.639 2.623; C 2.375 -3.231 -4.857; C 2.813 -3.988 -2.460; C 4.444 -0.348 -4.436; C 4.995 -1.046 -2.045; C -2.375 3.231 4.857; C -2.813 3.988 2.460; C -4.444 0.348 4.436; C -4.995 1.046 2.045; C 2.112 3.864 -0.641; C 3.066 3.177 -2.881; C -2.112 -3.864 0.641; C -3.066 -3.177 2.881; C 2.214 -2.912 -3.369; C 4.182 -1.352 -3.308; C -2.214 2.912 3.369; C -4.182 1.352 3.308; H 0.145 3.275 0.105; H 0.101 4.249 -1.394; H 0.475 5.028 0.166; H 2.465 2.799 1.231; H 2.755 4.559 1.305; H 3.937 3.497 0.497; H 1.238 3.825 -3.871; H 2.742 4.387 -4.647; H 2.173 5.169 -3.159; H 4.535 4.560 -2.017; H 5.010 3.851 -3.577; H 5.071 2.858 -2.095; H -0.145 -3.275 -0.105; H -0.101 -4.249 1.394; H -0.475 -5.028 -0.166; H -2.465 -2.799 -1.231; H -2.755 -4.559 -1.305; H -3.937 -3.497 -0.497; H -1.238 -3.825 3.871; H -2.742 -4.387 4.647; H -2.173 -5.169 3.159; H -4.535 -4.560 2.017; H -5.010 -3.851 3.577; H -5.071 -2.858 2.095; H 3.430 -3.328 -5.160; H 1.906 -2.451 -5.476; H 1.881 -4.189 -5.080; H 2.350 -4.963 -2.680; H 2.622 -3.746 -1.404; H 3.901 -4.097 -2.604; H 3.830 -0.579 -5.319; H 4.222 0.675 -4.112; H 5.504 -0.400 -4.731; H 6.069 -1.107 -2.283; H 4.776 -1.776 -1.252; H 4.775 -0.041 -1.663; H -1.906 2.451 5.476; H -1.881 4.189 5.080; H -3.430 3.328 5.160; H -3.901 4.097 2.604; H -2.350 4.963 2.680; H -2.622 3.746 1.404; H -3.830 0.579 5.319; H -4.222 -0.675 4.112; H -5.504 0.400 4.731; H -4.776 1.776 1.252; H -4.775 0.041 1.663; H -6.069 1.107 2.283; H 2.528 4.772 -1.107; H 3.101 2.249 -3.467; H -2.528 -4.772 1.107; H -3.101 -2.249 3.467; H 1.138 -2.861 -3.154; H 4.530 -2.331 -3.671; H -1.138 2.861 3.154; H -4.530 2.331 3.671"}}}, "doubts": ["Some of these results are doubtful; see the notes after them."], "notes_on_the_results": {"doubts": ["Free Cu(C14H28N3OS)2 has 2 modes under 15 cm⁻¹ in size. Unless it's only a group's turning, such a mode swings too far in the harmonic model, and each may overstate the pressure two to four times."]}, "run_times": ["r²SCAN single point on a molecule, to choose its spin, in VASP, 2 runs (95 atoms): 275 to 307 s each on 32 vCPUs (AMD EPYC).", "rev-vdW-DF2 relaxation of a crystal and its cell in VASP (95 atoms): 2,423 s on 16 vCPUs (AMD EPYC).", "rev-vdW-DF2 force constants of a crystal by finite differences in VASP, 8 runs (190 atoms): 3,811 to 5,342 s each on 16 vCPUs (AMD EPYC, Intel Xeon).", "phonons and free energies from the force constants, in Phonopy (95 atoms): 4 s on 4 vCPUs (AMD EPYC).", "single points on a crystal, up to r²SCAN+rVV10, in VASP (95 atoms): 997 s on 16 vCPUs (Intel Xeon).", "single points on a crystal, up to PBE0, in VASP (95 atoms): 7,432 s on 32 vCPUs (AMD EPYC).", "rev-vdW-DF2 single point on a molecule in its crystal's shape, in VASP (95 atoms): 4,832 s on 32 vCPUs (Intel Xeon).", "a search of a molecule's shapes, with the learned potential OrbMol-v2 (95 atoms): 566 s on 8 vCPUs (Intel Xeon).", "rev-vdW-DF2 relaxation of a molecule in VASP, 3 runs (95 atoms): 1,720 to 3,081 s each on 32 vCPUs (AMD EPYC, Intel Xeon).", "rev-vdW-DF2 force constants of a molecule by finite differences in VASP, 30 runs (95 atoms): 2,443 to 5,969 s each on 32 vCPUs (AMD EPYC, Intel Xeon).", "single points on a molecule, up to r²SCAN+rVV10, in VASP (95 atoms): 1,374 s on 32 vCPUs (AMD EPYC).", "single points on a molecule, up to PBE0, in VASP (95 atoms): 2,352 s on 32 vCPUs (AMD EPYC)."]}